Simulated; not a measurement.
{"formula": "CaRuP", "space_group": "P4/nmm", "property": "Mössbauer parameters", "of": {"nucleus": "99Ru"}, "method": {"name": "r²SCAN", "program": "dft", "known_error": "In our tests its isomer shifts missed 11 measured ones by 0.06 mm/s on average, of a range of 1.9."}, "notes": ["The parameters are for atoms at rest. Velocities are for the γ ray of 89.4 keV. The coupling is eQVzz, for the excited level's tabulated quadrupole moment Q of +231 mb (Stone, IAEA, INDC(NDS)-0833, 2021).", "The isomer shift is against Ru metal, from the density at the nucleus by a straight line that is fitted to the measured shifts of 11 sites. Four of those are complex ions, which we calculated in salts of our own choice. We haven't compared this nucleus's calculated couplings with measured ones."], "values": {"sites": {"Ru": {"isomer_shift_mm_per_s": -0.43, "quadrupole_coupling_mm_per_s": 0.27, "Vzz_1e21_V_per_m2": 3.48, "asymmetry": 0, "Vzz_axis": "along c"}}}, "structure": {"origin_choice": 2, "cell": {"a": 4.069, "c": 6.69}, "sites": [["Ca", "2c", 0.25, 0.25, 0.3334], ["Ru", "2a", 0.75, 0.25, 0], ["P", "2c", 0.25, 0.25, 0.8175]], "relaxed_in": "r²SCAN", "starting_structure": "a calculated one from the Alexandria database"}, "ground_state": {"method": "r²SCAN", "program": "dft", "energy_above_hull_meV_per_atom": 65, "magnetic_order": "none"}, "notes_on_the_results": {"notes": ["By Löwdin's projections, Ru's d orbitals hold 7.54 electrons, and dxy + dx²−y² − (dxz + dyz)/2 − dz² is −0.23, with z along the axis of Vzz. These counts move charge from anions to cations, so they compare only between sites with like neighbours, and to about 0.03 electron. A positive imbalance makes Vzz more positive, but uneven p orbitals, which aren't counted, often outweigh it."]}, "run_times": {"this_property": ["r²SCAN single point with electric field gradients (6 atoms, 3,528 k-points): 8 s on 16 vCPUs (AMD EPYC).", "r²SCAN single point with electric field gradients (6 atoms, 1,690 k-points): 14 s on 4 vCPUs (AMD EPYC).", "r²SCAN single point (6 atoms, 720 k-points): 9 s on 4 vCPUs (Intel Xeon).", "Together these used 3.7 vCPU-minutes."]}}